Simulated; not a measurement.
{"formula": "MgPt4", "space_group": "I4/m", "property": "plasma frequency and Fermi velocity", "method": {"name": "r²SCAN", "program": "The DFT code and BoltzTraP2 26.3.1", "known_error": "In our tests on 28 metals, its plasma frequencies missed the measured ones by 13% in the median and were mostly too high, most of all in the magnets Fe and FeSn, at 1.7 and 2.6 times the measured."}, "notes": ["BoltzTraP2 interpolated the bands from 1155 irreducible k-points. The sums over the Fermi surface are at 300 K, without spin–orbit coupling. The plasma frequency is Drude's, unscreened. All electrons are taken to have one mean free path λ, which isn't calculated. Correlations that make electrons heavier are left out.", "These are the figures of the magnetic order that is given, and can change much with that order."], "caution": "The crystal's structure or ground state is in some doubt; see the notes after the results.", "values": {"plasma_frequency_eV": 3.28, "rms_fermi_velocity_1e5_m_per_s": 2.6, "resistivity_times_mean_free_path_1e-16_ohm_m2": 14.8, "lowest_plasma_frequency_eV": 3.19, "highest_plasma_frequency_eV": 3.33, "resistivity_times_mean_free_path_along_best_axis_1e-16_ohm_m2": 13.9, "resistivity_times_mean_free_path_along_worst_axis_1e-16_ohm_m2": 15.3, "spin_polarisation_of_current_percent": 7}, "structure": {"cell": {"a": 6.226, "c": 3.958}, "sites": [["Mg", "2a", 0, 0, 0], ["Pt", "8h", 0.1982, 0.3959, 0]], "relaxed_in": "r²SCAN", "starting_structure": "a calculated one from the Alexandria database"}, "ground_state": {"method": "r²SCAN", "program": "dft", "energy_above_hull_meV_per_atom": 84, "magnetic_order": "ferromagnetic", "kind_of_order_is_decided_in_this_method": false}, "notes_on_the_results": {"notes": ["The plasma frequency is 3.33 eV in the ab plane and 3.19 along c, with a root mean square of 3.28.", "The resistivity times λ is 15.3 × 10⁻¹⁶ Ω m² in the ab plane and 13.9 along c, with a harmonic mean of 14.8.", "The mean plasma frequency is 2.40 eV for the majority spin and 2.23 eV for the minority spin, which add in squares. In these sums the two spins have 0.50 and 0.44 states per eV and atom, with root-mean-square velocities of 2.61 and 2.59 × 10⁵ m/s. With one relaxation time, the current's spin polarisation is 7%, in favour of the majority spin.", "The remaining notes are on the crystal's structure and ground state.", "The magnetic order is undecided, since the lowest states are too close to rank with confidence. DFT often gives a metal weak moments that the real one lacks, so this one's may not be real.", "The moments vanish in a run with spin–orbit coupling, so the magnetic order that is given may exist only without it."]}, "run_times": {"this_property": ["r²SCAN single point with band energies, 6 runs (5 atoms, 1,215 k-points, spin-polarised): from 12 s (bands at 168 k-points) to 30 s (bands at 320 k-points) on 16 vCPUs, summing to 1.7 min.", "BoltzTraP2, band interpolation and Boltzmann transport, 3 runs (5 atoms, 12 bands): from 11 s (168 irreducible k-points) to 22 s (1,155 irreducible k-points) on 4 vCPUs (Intel Xeon), summing to 47 s.", "Together these used 30 vCPU-minutes."]}}